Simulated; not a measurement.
{"formula": "Bi2Mo3O12", "space_group": "P2_1/c", "property": "the gap and the moments in a hybrid functional", "method": {"name": "a hybrid functional, starting from the crystal as relaxed in r²SCAN", "program": "dft", "settings": {"hybrid": "B3LYP"}, "run_in": "B3LYP", "as_run": ["The DFT code calculated the crystal as relaxed in r²SCAN, with no atom moved, in B3LYP, which has 20% exact exchange at every range, with parameters fitted to molecules."], "in_general": "Bands and any moments are made self-consistent in the hybrid from the ground state's magnetic order, with atoms held and without spin–orbit coupling. The less a crystal screens, the more exact exchange it needs. In our tests against 125 nonmagnetic solids' measured gaps, HSE06 was mostly nearer where PBE0 gave under 5 eV, which averaged 0.5 too wide. PBE0 was nearer above. Beyond 6.5 eV both fell short. The DFT code gives the levels and the moments, and our own scripts find the band edges among them.", "caveats": ["Spin–orbit coupling, which is left out, may narrow this gap. In our tests on 266 insulators with bismuth, pooled over methods from PBE and r²SCAN to hybrids and G₀W₀, it took 0.45 eV off the gap in the median, and up to 1.7."]}, "notes": ["The DFT code calculated the crystal as relaxed in r²SCAN, with no atom moved, in B3LYP, which has 20% exact exchange at every range, with parameters fitted to molecules."], "structure": {"cell": {"a": 7.709, "b": 11.463, "c": 11.951, "beta": 114.61}, "sites": [["Bi", "4e", 0.09, 0.1294, 0.4181], ["Bi", "4e", 0.2634, 0.6329, 0.7562], ["Mo", "4e", 0.0435, 0.6139, 0.4191], ["Mo", "4e", 0.2601, 0.1321, 0.8006], ["Mo", "4e", 0.4241, 0.6501, 0.1073], ["O", "4e", 0.0444, 0.2087, 0.8007], ["O", "4e", 0.0606, 0.0542, 0.2394], ["O", "4e", 0.1276, 0.2108, 0.0783], ["O", "4e", 0.1345, 0.5493, 0.5777], ["O", "4e", 0.1564, 0.0584, 0.6603], ["O", "4e", 0.2219, 0.6962, 0.1489], ["O", "4e", 0.2319, 0.7043, 0.4328], ["O", "4e", 0.2962, 0.5606, 0.9791], ["O", "4e", 0.3035, 0.0289, 0.9111], ["O", "4e", 0.3754, 0.2069, 0.4284], ["O", "4e", 0.4568, 0.0503, 0.2799], ["O", "4e", 0.4881, 0.185, 0.7973]], "relaxed_in": "r²SCAN", "starting_structure": "a calculated one from the Materials Project"}, "values": {"band_gap_by_B3LYP_in_eV": 4.08}, "notes_on_the_results": {"notes": ["Band gap (B3LYP): 4.08 eV, indirect, from a point near k = (0.17, 0, 0.33) to a point near k = (0.03, 0, 0.11). At their nearest, the two edges' k-points lie 0.21 Å⁻¹ apart. The least direct gap is 4.10 eV, at a point near k = (0.12, 0.06, 0.3). Spin–orbit coupling, which is left out, may narrow this gap. In our tests on 266 insulators with bismuth, pooled over methods from PBE and r²SCAN to hybrids and G₀W₀, it took 0.45 eV off the gap in the median, and up to 1.7. r²SCAN's own gap is 2.90 eV, and its least direct gap is 2.94 eV. Here k is in the reciprocal axes of the conventional cell."]}, "run_times": {"this_calculation": ["B3LYP single point with band energies (68 atoms, 6 k-points, bands at 9 k-points): 99 s on 32 vCPUs (AMD EPYC)."]}}